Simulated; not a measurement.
{"formula": "RbF", "space_group": "Fm-3m", "property": "the gap in a hybrid whose share of exact exchange follows the crystal's screening", "method": {"name": "a dielectric-dependent hybrid, starting from the crystal as relaxed in r²SCAN", "program": "dft", "run_in": "DD-r²SCANH with spin–orbit coupling", "in_general": "DD-r²SCANH is r²SCAN with a share 1/ε∞ of exact exchange at every range. Elements beyond Ni bring spin–orbit coupling, except beside some lanthanides. Zero-point motion, narrowing wide gaps by up to 1 eV, is omitted. Allowing for both, over 39 solids (Riemelmoser et al., 2026, Nat. Commun. 17, 8323) its mean error was 0.1 eV for gaps under 4.5 eV and 0.4 above. HSE06 rivals it only below 2 eV. The DFT code gives the permittivity and the levels, and our own scripts find the band edges among them.", "caveats": ["This hybrid has no fitted number, but its authors chose r²SCAN as its base by agreement with measured band gaps, and this crystal may have been among those compared."]}, "notes": ["The DFT code calculated the crystal as relaxed in r²SCAN, with no atom moved, in the dielectric-dependent hybrid DD-r²SCANH, which here is r²SCAN with 49.1% exact exchange at every range.", "That share is the inverse of the electronic permittivity, which by perturbation theory in r²SCAN is 2.04."], "structure": {"cell": {"a": 5.636}, "sites": [["Rb", "4a", 0, 0, 0], ["F", "4b", 0.5, 0.5, 0.5]], "relaxed_in": "r²SCAN", "starting_structure": "a measured one from the Crystallography Open Database"}, "values": {"band_gap_by_DD-r²SCANH_in_eV": 11.14, "excess_of_the_least_direct_gap_over_the_band_gap_by_DD-r²SCANH_in_eV": 0.16, "electronic_permittivity_by_r²SCAN": 2.04}, "notes_on_the_results": {"notes": ["Band gap in DD-r²SCANH, with spin–orbit coupling: 11.14 eV, indirect, from X to Γ. The least direct gap is 11.30 eV, at Γ. Without the coupling the band gap is 11.15 eV.", "DD-r²SCANH tends to overestimate gaps over 10 eV. In four solids to which it gives 13 to 23 eV, it lies 0.2 to 1.7 eV above the measured gaps, or 0.2 to 1.5 with zero-point motion allowed for (Riemelmoser et al., 2026, Nat. Commun. 17, 8323)."]}, "run_times": {"this_calculation": ["r²SCAN DFPT permittivity and Born charges with their ground state (2 atoms, 6×6×6 k-mesh): 4 s on 4 vCPUs (Intel Xeon 6975P-C).", "r²SCAN-based global hybrid single point with band energies (2 atoms, 5×5×5 k-mesh, bands at 3 k-points): 4 s on 16 vCPUs (AMD EPYC).", "r²SCAN+SOC single point with band energies (2 atoms, 5×5×5 k-mesh, with a search for the band edges over many further k-points): 3 s on 4 vCPUs (AMD EPYC 9R45).", "r²SCAN-based global hybrid+SOC single point with band energies (2 atoms, 5×5×5 k-mesh, bands at 1 k-point): 25 s on 16 vCPUs (Intel Xeon).", "Together these used 8.2 vCPU-minutes."]}}